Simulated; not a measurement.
{"formula": "FeRh4Pt5", "space_group": "Pmmm", "property": "magnetic ground state among collinear orders", "method": {"name": "r²SCAN", "program": "dft", "known_error": "On metals of V to Ni other than oxides and halides in our tests, it told rightly whether a magnet has a net moment or is an antiferromagnet in 82 of 96, made strong magnets' net moments 14% too large on average, and gave moments to 13 of 22 that have no magnetic order. Its competing phases and elements may have used any of our builds. Put on one zero, their energies agreed within 0.13 meV per atom in nine of ten, but about one magnetic run in fifty ended in another state."}, "notes": ["The moments are spins alone, and a site's is that within a sphere whose radius is about 0.4 of its atom's shortest bond.", "A label such as Rh1 counts that element's sites, in the structure's order.", "The values with spin–orbit coupling rest on a further run, with no atom moved and the spins started along c. All the others leave it out.", "The polarisation is averaged over about 0.1 eV.", "Moments that are too large can reverse the polarisation's sign, as they do in iron.", "r²SCAN puts the magnetic metals Cr, Fe and Co too low in energy beside many of their compounds, so one that has been made can seem unstable, most of all where that element is among its competing phases.", "In our tests r²SCAN made most magnetic metals' net moments too large, a few by over half. A weak moment can be several times too large, and even a large one may not be real.", "The magnetic orders were compared without spin–orbit coupling, which is strong on Rh, and can change which is lowest."], "caution": "Some of these results are doubtful; see the notes after them.", "values": {"magnetic_order": "ferromagnetic", "kind_of_order_is_decided_in_this_method": false, "net_moment_μB_per_formula_unit": 6.95, "magnetisation_T": 0.56, "site_moments_μB": {"Fe": 3.41, "Rh1": 0.72, "Rh2": 0.36, "Pt1": 0.2, "Pt2": 0.4, "Pt3": 0.31}, "spin_polarisation_at_fermi_level_percent": 10, "with_spin_orbit": {"sizes_of_spin_moments_μB": {"Fe": 3.38, "Rh": {"from": 0.04, "to": 0.39}, "Pt": {"from": 0.01, "to": 0.3}}, "net_spin_moment_μB_per_formula_unit": 4.77}, "without_it_on_the_same_k_points": {"sizes_of_spin_moments_μB": {"Fe": 3.41, "Rh": {"from": 0.55, "to": 0.81}, "Pt": 0.37}, "net_spin_moment_μB_per_formula_unit": 7.74}, "list_of_orders": [{"order": "parallel spins", "energy_meV_per_magnetic_atom": 0}, {"order": "spins opposed in none of the Fe–Fe pairs at 2.73 Å, none at 3.87 Å and all at 13.70 Å", "energy_meV_per_magnetic_atom": 1.9}, {"order": "spins opposed in none of the Fe–Fe pairs at 2.73 Å, all at 3.87 Å and none at 13.70 Å", "energy_meV_per_magnetic_atom": 27}, {"order": "spins opposed in none of the Fe–Fe pairs at 2.73 Å, half at 3.87 Å and all at 13.70 Å", "energy_meV_per_magnetic_atom": 32}, {"order": "spins opposed in all of the Fe–Fe pairs at 2.73 Å, all at 3.87 Å and none at 13.70 Å", "energy_meV_per_magnetic_atom": 124}]}, "structure": {"cell": {"a": 2.727, "b": 3.872, "c": 13.698}, "sites": [["Fe", "1a", 0, 0, 0], ["Rh", "2q", 0, 0, 0.1987], ["Rh", "2q", 0, 0, 0.4005], ["Pt", "1h", 0.5, 0.5, 0.5], ["Pt", "2t", 0.5, 0.5, 0.0976], ["Pt", "2t", 0.5, 0.5, 0.2978]], "relaxed_in": "r²SCAN", "starting_structure": "a calculated one from the Alexandria database"}, "ground_state": {"method": "r²SCAN", "program": "dft", "energy_above_hull_meV_per_atom": 47}, "notes_on_the_results": {"notes": ["By their coarse meshes of k-points, the list's energies can be several meV off.", "The magnetic order is undecided, since the lowest states are too close to rank with confidence. One of them has opposed spins and no net moment, and the values are for another.", "This is the lowest state found from 13 collinear starts. The list's distances and energies, per Fe, are from rougher runs with fewer k-points, on the structure relaxed from parallel spins. With the two compared states relaxed and with the full k-points, the best other state lies 3.7 meV per Fe higher. The list leaves out further states, from +49 up."]}}